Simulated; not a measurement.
{"formula": "AgZn2Ga", "space_group": "Imm2", "property": "optical response and colour of a metal", "method": {"name": "r²SCAN", "program": "dft", "known_error": "In our tests on 21 metals, its reflectance near 633 nm missed the measured one by 4 percentage points in the median, but by 19 to 28 in copper, TiN and AuAl₂, and in an earlier test by 38 in VN."}, "notes": ["The spectrum is that of independent particles, without local fields or spin–orbit coupling. The free electrons' damping isn't calculated, but taken as 0.1 eV. The transitions between bands are smeared by 0.1 eV, and their lifetimes, which would smooth peaks and dips, are left out.", "A reflectance is a flat surface's at normal incidence, and the colour is that of its mirror reflection in daylight. They and ε are means over polarisations. The film is free-standing and has that mean ε, and the sunlight is AM1.5G. The sphere is far smaller than the wavelength, and a value for a range is a mean over photon energy. The dip is the lowest clear local minimum from 390 to 750 nm, and its place is only rough.", "r²SCAN puts the filled d bands of Ag too high, so any transitions from them begin too low, in a true metal by some tenths of an eV.", "The lowest plasmon is taken as the first energy at which ε₁ rises through zero with an ε₂ under 2, or under 5 if that zero is sharp. The strongest peak of energy loss can lie far higher. Over 8 eV ε₁ often grazes zero, so the plasmon can be many eV wide, and another zero could have counted. Its energy hasn't been tested against measurement."], "values": {"unscreened_plasma_energy_of_free_electrons_eV": 8.01, "least_unscreened_plasma_energy_over_polarisations_eV": 7.54, "polarisation_of_plasmon_and_onset": "along b", "lowest_plasmon_eV": 11.82, "interband_onset_eV": null, "reflectance_percent": {"450 nm": 79, "550 nm": 79, "633 nm": 81, "650 nm": 81}, "permittivity_at_633_nm": {"ε1": -30, "ε2": 26}, "dip_in_reflectance": {"wavelength_nm": 510, "reflectance_percent": 77}, "interband_ε2": {"0.5 eV": 76, "0.75 eV": 92, "1 eV": 77, "1.25 eV": 49, "1.5 eV": 42, "2 eV": 24, "3 eV": 11, "5 eV": 2.1}, "plasmonic_quality_−ε1/ε2_at_633_nm": 1.2, "colour_CIELAB": {"L*": 91, "a*": 2, "b*": 0, "C*": 2}, "sunlight_absorbed_by_an_opaque_piece_percent": 19, "daylight_through_a_10_nm_film_percent": 14, "width_of_hyperbolic_range_eV": 0.0, "absorption_of_a_small_sphere_in_water_um2_per_um3": {"400 to 700 nm": 6.7, "700 to 1350 nm": 1.9}, "mean_interband_ε2_from_800_to_2500_nm": 68}, "structure": {"cell": {"a": 2.889, "b": 8.964, "c": 4.838}, "sites": [["Ag", "2a", 0, 0, 0], ["Zn", "4d", 0, 0.2527, 0.318], ["Ga", "2b", 0, 0.5, 0.9938]], "relaxed_in": "r²SCAN", "starting_structure": "a calculated one from the Alexandria database"}, "ground_state": {"method": "r²SCAN", "program": "dft", "energy_above_hull_meV_per_atom": 83, "magnetic_order": "none"}, "notes_on_the_results": {"notes": ["The free electrons' plasma energy is 8.01 eV (7.6 along a, 8.8 along b and 7.5 along c). The plasmon is given for light polarised along b, where the crystal conducts best. With the transitions between bands, the lowest plasmon lies at 11.82 eV, where that polarisation's ε₁ rises through zero and ε₂, with the free electrons' part, is 1.0.", "Up to 8 eV, the mean ε₂ of the transitions between bands has a local peak of 94 at 0.8 eV. For light polarised along b, the ε₂ of the transitions between bands is already over 1 at 0.3 eV, the lowest energy that is looked at, so no onset is given. A clear window, in which it stays under 1 just above the plasmon, is looked for only where the plasmon lies under 5 eV.", "At 633 nm, by axis, ε is −35 + 22i along a, −35 + 21i along b and −20 + 36i along c. Depending on the polarisation, it reflects 85% along a, 85% along b and 73% along c, a contrast of 12 points.", "The absorption of a small sphere of it in water has no strong, clear peak between 0.5 and 5 eV, but rises to 140 μm² per μm³ by 5 eV. The sphere's plasmon needs ε₁ near −3.5 and a small ε₂."]}, "run_times": {"this_property": ["r²SCAN single point with independent-particle optics (4 atoms, 960 k-points, 480-point k-mesh for the optics, 49 bands, k·p interpolation between the k-points): 78 s on 4 vCPUs (Intel Xeon)."]}}